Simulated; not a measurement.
{"formula": "Sr3PaO6", "space_group": "R-3", "property": "relaxed structure and formation energy", "method": {"name": "r²SCAN", "program": "dft", "known_error": "On compounds of Pa to Cm in our tests, with or without rVV10, it missed over 50 measured formation enthalpies by 0.07 to 0.08 eV per atom and 147 volumes by 2.2% on average. Its competing phases and elements may have used any of our builds. Put on one zero, their energies agreed within 0.13 meV per atom in nine of ten, but about one magnetic run in fifty ended in another state."}, "notes": ["A learned potential took the relaxation's first steps, and DFT finished it. No distortion of lower symmetry was looked for, except any that an order of spins or orbitals brings, so the crystal may be unstable against one.", "The values with spin–orbit coupling rest on a further run, with no atom moved and the spins started along c. All the others leave it out. With Pa to Cm we haven't tested the coupling's effect on the formation energy against measurement, and it can differ much between functionals and between programs.", "The hull is built from a list of measured and predicted phases of these elements, in the same method. Most of those were relaxed by a learned potential and then loosely by DFT, which in a few left the potential's cell as it was.", "In our tests the cohesive energies of Th to Cm missed by up to 1 eV per atom.", "The states at the Fermi level are averaged over about 0.1 eV.", "A label such as Pa1 counts that element's sites, in the structure's order.", "The formation energy is relative to fcc Sr (ferromagnetic in r²SCAN, unlike the real metal; the moments lower that metal by about 8 meV per Sr atom), tetragonal Pa and O₂ molecules.", "Few compounds of Pa have been made, so a missing competing phase is likelier than usual.", "Protactinium has no stable isotope, so this crystal is radioactive.", "Its two gaps alone don't show whether spin–orbit coupling has inverted the bands.", "Without a U, r²SCAN can turn an insulating oxide or halide with moments into a metal.", "r²SCAN can give a metal moments that are too large, or that the real one lacks, and can choose the wrong order."], "caution": "Some of these results are doubtful; see the notes after them.", "structure": {"cell": {"a": 10.138, "c": 12.085}, "sites": [["Sr", "18f", 0.036, 0.2669, 0.2131], ["Pa", "3a", 0, 0, 0], ["Pa", "3b", 0, 0, 0.5], ["O", "18f", 0.025, 0.1739, 0.8867], ["O", "18f", 0.0284, 0.1963, 0.4097]], "relaxed_in": "r²SCAN", "before_relaxation": {"source": "a calculated one from the Alexandria database", "space_group": "R-3", "cell": {"a": 10.212, "c": 12.18}, "sites": [["Sr", "18f", 0.0361, 0.2663, 0.2129], ["Pa", "3a", 0, 0, 0], ["Pa", "3b", 0, 0, 0.5], ["O", "18f", 0.0253, 0.1744, 0.8871], ["O", "18f", 0.0292, 0.1958, 0.4095]]}}, "values": {"formation_energy_eV_per_atom": -3.205, "energy_above_hull_meV_per_atom": 59, "cohesive_energy_eV_per_atom": 6.09, "band_gap_eV": 0.0, "states_at_fermi_level_per_eV_per_atom": 0.44, "unenhanced_sommerfeld_coefficient_mJ_per_K2_per_mol_of_atoms": 1.03, "density_g_per_cm3": 5.46, "volume_Å3_per_atom": 17.93, "magnetic_order": "ferromagnetic", "kind_of_order_is_decided_in_this_method": false, "net_moment_μB_per_formula_unit": 1.0, "formation_energy_with_spin_orbit_eV_per_atom": -3.241, "band_gap_with_spin_orbit_eV": 0.07, "dimensions_of_bonding": 3, "is_polar": false, "nearest_neighbours_Å": {"Pa–O": 2.14, "Sr–O": 2.47}, "neighbours": {"Sr": "6 O at 2.47 to 2.63 Å", "Pa1": "6 O at 2.14 Å [PaO₆ octahedron, angles 84 to 96°]", "Pa2": "6 O at 2.16 Å [PaO₆ octahedron, angles 83 to 97°]", "O1": "1 Pa at 2.14 Å and 3 Sr (1 at 2.47, 1 at 2.53 and 1 at 2.55 Å)", "O2": "1 Pa at 2.16 Å and 3 Sr (1 at 2.47, 1 at 2.52 and 1 at 2.63 Å)"}, "shortest_distances_of_other_pairs_Å": {"Sr–Pa": 3.62, "Sr–Sr": 3.7}, "lowest_mixture_of_other_formulas": [{"formula": "Sr4Pa2O9", "space_group": "P2_1/c", "share_of_atoms": 0.75, "formation_energy_eV_per_atom": -3.536, "structure_is_by_analogy": true}, {"formula": "SrO2", "space_group": "C2/c", "share_of_atoms": 0.15, "formation_energy_eV_per_atom": -2.097, "structure_is_from": "OQMD"}, {"formula": "SrO", "space_group": "Fm-3m", "share_of_atoms": 0.1, "formation_energy_eV_per_atom": -2.976, "structure_is_from": "the Materials Project"}], "energy_above_that_mixture_meV_per_atom": 59}, "notes_on_the_results": {"notes": ["A rougher run with slight opposed spins ended close enough in energy to parallel spins that those may not be the lowest, so the kind of order isn't decided.", "Through its 6 O, Sr shares edges with 4 Sr and 2 Pa, and corners with 4 Sr (Sr–O–Sr 116 to 120°) and 2 Pa. Through its 6 O, each Pa shares edges with 6 Sr, and corners with 6 Sr.", "The SrO₂ in the mixture lies 9 meV per atom below a measured form, which is in space group I4/mmm (COD 1010114).", "Another structure of this formula, one built by analogy with a form of Sr₃UO₆, in space group P2_1/c, lies 14 meV per atom above the crystal.", "The relaxed crystal is itself among the listed phases, one from Alexandria."]}, "run_times": {"relaxation_and_ground_state": ["The learned potential PET-MAD, first guess at the structure, which DFT may not use (20 atoms): 17 s on 4 vCPUs (AMD EPYC).", "r²SCAN single point, 2 runs (20 atoms): 12 s (54 k-points, light settings) and 19 s (32 k-points, spin-polarised) on 4 vCPUs.", "r²SCAN single point, 9 runs: from 7 s (20 atoms, 54 k-points, spin-polarised, light settings) to 24 s (20 atoms, 250 k-points, spin-polarised) on 16 vCPUs, summing to 1.9 min.", "r²SCAN relaxation, 2 runs (20 atoms, 108 k-points): 15 s (6 steps) and 16 s (spin-polarised, 5 steps) on 16 vCPUs.", "r²SCAN single point with band energies, 2 runs (20 atoms, 250 k-points, spin-polarised): 27 s (bands at 112 k-points) and 27 s (bands at 3 k-points) on 16 vCPUs.", "r²SCAN single point with density of states (20 atoms, 54 k-points, 432-point k-mesh for the density of states, spin-polarised): 20 s on 16 vCPUs (AMD EPYC).", "r²SCAN+SOC single point with density of states (20 atoms, 54 k-points, 432-point k-mesh for the density of states): 2.9 min on 16 vCPUs (AMD EPYC).", "r²SCAN+SOC single point with band energies, 2 runs (20 atoms, 54 k-points): 17 s (with a search for the band edges over many further k-points) and 22 s (bands at 13 k-points) on 16 vCPUs (AMD EPYC).", "Together these used 2.0 vCPU-hours."]}}